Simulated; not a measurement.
{"formula": "SbP2O6F2", "space_group": "P-3", "property": "band gap and magnetic moments under pressure", "method": {"name": "r²SCAN+rVV10, from cells of slightly less and more volume with the shape and atoms relaxed, at 0 K", "program": "dft", "known_error": "In our tests of r²SCAN on nine mostly stiff crystals without moments, the gap's dE/d ln V was on average 1.0 eV from the measured one and its dE/dP 7 meV per GPa, though a soft crystal's error per GPa can be many times that, and those tests say nothing of a magnet's slopes."}, "notes": ["Its molecules, chains or layers are only weakly bound to one another, so the modulus, and any slope per GPa, is rough.", "The slopes leave out spin–orbit coupling, which can change them.", "The remaining notes are on the crystal's structure and ground state.", "r²SCAN+rVV10 can choose the wrong magnetic order, or give one to a crystal that really has none."], "caution": "Some of these results are doubtful; see the notes after them.", "values": {"gap_slope_with_pressure_meV_per_GPa": 1.2, "gap_slope_with_log_volume_eV": -0.03, "least_direct_gap_slope_with_log_volume_eV": -0.05, "log_moment_slope_with_log_volume": 0.08, "hydrostatic_bulk_modulus_GPa": 25.6}, "structure": {"cell": {"a": 5.049, "c": 6.805}, "sites": [["Sb", "1a", 0, 0, 0], ["P", "2d", "1/3", "2/3", 0.2423], ["O", "6g", 0.0575, 0.3637, 0.1823], ["F", "2d", "1/3", "2/3", 0.4689]], "relaxed_in": "r²SCAN+rVV10", "starting_structure": "a calculated one from the Alexandria database"}, "ground_state": {"method": "r²SCAN+rVV10", "program": "dft", "energy_above_hull_meV_per_atom": 51, "band_gap_eV": 0.59, "band_gap_with_spin_orbit_eV": 0.59, "magnetic_order": "antiferromagnetic"}, "notes_on_the_results": {"notes": ["With 2% less and more volume (steps of 0.02 in ln V), and the shape and atoms relaxed, in the same magnetic order, the pressure changes by +0.56 and −0.46 GPa, which is a bulk modulus of 25.6 GPa. Each 1% of volume changes a by 0.21% and c by 0.58%.", "The r²SCAN+rVV10 gap changes by +1 meV when squeezed and by 0 meV when stretched, so dE/d ln V is −0.03 eV and dE/dP is 1.2 meV per GPa.", "The least direct gap changes by +1 meV when squeezed and by −1 meV when stretched, so its dE/d ln V is −0.05 eV and its dE/dP is 1.9 meV per GPa.", "The integral of the spin density's size, which is 0.10 μB per atom, changes by −0.17% when squeezed and by +0.15% when stretched, so d ln m/d ln V is 0.08.", "A slope of under 1 eV in the volume is within the method's error, so even its sign is unsure.", "The remaining notes are on the crystal's structure and ground state.", "Where a spin is spread over several atoms, as here, the gap in r²SCAN+rVV10 was typically about half of HSE06's in our tests.", "By the formula's charges, its Sb has a partly filled s shell, so in the real crystal those ions may split into two valences, and have no moments. In our tests the lowest forms of BaBiO₃, SrBiO₃ and BiO₂ had two Bi sites and no moments."]}, "run_times": {"this_property": ["r²SCAN+rVV10 relaxation in a fixed cell, 7 runs (22 atoms, 144 k-points, spin-polarised): from 7 s (2 steps) to 44 s (6 steps) on 16 vCPUs, summing to 2.2 min.", "r²SCAN+rVV10 single point with band energies, 3 runs (22 atoms, 144 k-points, bands at 40 k-points, spin-polarised): 11 to 17 s each on 16 vCPUs, summing to 39 s.", "Together these used 46 vCPU-minutes."]}}